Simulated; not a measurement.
{"formula": "AgCoF4", "space_group": "C2/m", "property": "effective masses", "method": {"name": "r²SCAN+U without spin–orbit coupling or phonons, as the bare bands' conductivity masses, averaged over each edge's carriers at 300 K", "program": "The DFT code and BoltzTraP2 26.3.1"}, "notes": ["A carrier's mass is the harmonic mean over directions.", "The distance to the next band is the least at one k-point, among the states within 0.1 eV of the edge.", "The masses are averaged over magnetic domains.", "The moments are held in their order, which a real crystal may have lost at 300 K. Another order, even of nearly the same energy, can halve or double a heavy mass.", "Values are capped at 50 mₑ. A heavier mass is only rough, and the interpolation's noise can make it far too light.", "These masses can depend strongly on the U, and with the same U two codes differed by a quarter in one of our tests. Real carriers in such a crystal may hop as small polarons, which are left out.", "The remaining notes are on the crystal's structure and ground state.", "In our tests on five chlorides and bromides, the gap in r²SCAN with a U was up to 1.5 eV too narrow. We have tested no fluoride, whose gap may be several eV too narrow.", "r²SCAN+U can choose the wrong magnetic order, or give one to a crystal that really has none."], "caution": "Some of these results are doubtful; see the notes after them.", "values": {"electron_mass_mₑ": "over 50", "electron_masses_by_direction_mₑ": {"at 2° from c": "over 50", "along b": "over 50", "at 2° from the normal to the bc plane": "over 50"}, "electron_density_of_states_mass_mₑ": 35, "effective_density_of_conduction_states_at_300_K_per_cm3": 5.1e+21, "distance_to_the_next_conduction_band_of_its_spin_eV": 0.0, "hole_mass_mₑ": 4.6, "hole_masses_by_direction_mₑ": {"along b": 1.7, "along a": 23, "normal to the ab plane": "over 50"}, "hole_density_of_states_mass_mₑ": 8.9, "effective_density_of_valence_states_at_300_K_per_cm3": 6.7e+20, "distance_to_the_next_valence_band_of_its_spin_eV": 0.0}, "structure": {"cell": {"a": 11.753, "b": 3.894, "c": 8.283, "beta": 120.92}, "sites": [["Ag", "4i", 0.1544, -0.5, 0.11], ["Co", "4i", -0.0072, 0, 0.6804], ["F", "4i", 0.1439, 0, 0.2767], ["F", "4i", 0.1378, 0, 0.9327], ["F", "4i", 0.1207, 0, 0.601], ["F", "4i", 0.5055, 0, 0.3097]], "relaxed_in": "r²SCAN+U (U = 2.3 eV on Co)", "starting_structure": "a calculated one from the Alexandria database"}, "ground_state": {"method": "r²SCAN+U", "program": "dft", "energy_above_hull_meV_per_atom": 29, "magnetic_order": "antiferromagnetic"}, "notes_on_the_results": {"notes": ["Electrons: 60 mₑ at 2° from c, 61 along b and 110 at 2° from the normal to the bc plane, with a harmonic mean of 72. Their density-of-states mass, with all bands and valleys, is 34.6 mₑ. At the edge's own wavevector, the next band of its spin lies 0.04 eV higher. Among the states within 0.1 eV of the edge, that vertical distance falls to zero.", "Holes: 1.67 mₑ along b, 23.1 along a and 280 normal to the ab plane, with a harmonic mean of 4.64. Their density-of-states mass, with all bands and valleys, is 8.92 mₑ. At the edge's own wavevector, the next band of its spin lies 0.14 eV lower. Among the states within 0.1 eV of the edge, that vertical distance falls to zero.", "The gap of these bands, 0.81 eV, is well under HSE06's, 2.18, but HSE06 can overstate the gaps of such compounds, so either may be the nearer.", "The magnetic cell is twice as large as the crystal's primitive cell. That folds the bands, so the next band can be the same one, brought from another wavevector.", "A check of the slopes at some points suggests that the interpolation makes the electrons about 10% too heavy.", "The remaining notes are on the crystal's structure and ground state.", "The crystal's relaxation moved far from the starting structure.", "The crystal lies 29 meV per atom above another structure of this formula, one built by analogy with a form of AgPdF₄, in space group P2_1/c."], "on_the_method": {"known_error": "We have no test on magnets or on bands as narrow as its electrons' and holes', whose masses depend strongly on the functional and the U, and whose real carriers often hop as small polarons."}}, "run_times": {"this_property": ["r²SCAN+U single point with band energies, 6 runs (24 atoms, 120 k-points, spin-polarised): from 27 s (bands at 1 k-point) to 2.3 min (bands at 320 k-points) on 16 vCPUs, summing to 8.2 min.", "BoltzTraP2, band interpolation and Boltzmann transport (24 atoms, 20 bands, 574 irreducible k-points): 13 s on 4 vCPUs (AMD EPYC).", "Together these used 2.2 vCPU-hours."]}}